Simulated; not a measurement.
{"formula": "CuMnO2", "space_group": "C2/m", "property": "relaxed structure and ground state", "method": {"name": "optB88-vdW", "program": "VASP 6.6.1", "in_general": "The crystal is relaxed with density functional theory in VASP, a plane-wave PAW code, using optB88-vdW, a nonlocal van der Waals functional, with spin. DFT starts from a learned potential's guess (PET-MAD or PET-OMat) where that lies near the starting structure, and from the starting structure too where the guess goes far. A few collinear magnetic orders are tried wherever a moment survives, and the relaxation keeps the starting symmetry unless such an order lowers it. All this is at 0 K, for perfectly ordered crystals, without zero-point energy, spin–orbit coupling or a Hubbard U. VASP gives the energies, forces and stresses, and our own optimiser moves the atoms and the cell, with the stress corrected for the finite cutoff.", "caveats": ["This functional's exchange is a GGA's, which makes a magnetic insulator's gap far too narrow, or closes it. In our test rev-vdW-DF2 gave NiCl₂ 1.0 eV, where HSE06 gave 4.2."]}, "notes": ["This functional's exchange is a GGA's, which makes a magnetic insulator's gap far too narrow, or closes it. In our test rev-vdW-DF2 gave NiCl₂ 1.0 eV, where HSE06 gave 4.2."], "structure": {"cell": {"a": 5.603, "b": 2.878, "c": 5.926, "beta": 103.84}, "sites": [["Cu", "2a", 0, 0, 0], ["Mn", "2d", 0, 0.5, 0.5], ["O", "4i", 0.0922, 0, 0.3204]], "relaxed_in": "optB88-vdW", "starting_structure": "a calculated one from the Materials Project", "before_relaxation": {"space_group": "C2/m", "cell": {"a": 5.575, "b": 2.893, "c": 5.875, "beta": 103.97}, "sites": [["Cu", "2a", 0, 0, 0], ["Mn", "2d", 0, 0.5, 0.5], ["O", "4i", 0.095, 0, 0.32]]}}, "values": {"volume_Å3_per_atom": 11.6, "density_g_per_cm3": 5.39, "formation_energy_eV_per_atom": -1.428, "band_gap_eV": 0.57, "least_direct_gap_eV": 0.8, "magnetic_order": "antiferromagnetic", "net_spin_moment_μB_per_formula_unit": 0.0, "largest_atomic_spin_moment_μB": 3.1}, "notes_on_the_results": {"notes": ["Relaxed CuMnO₂: space group C2/m, 4 atoms in the primitive cell, 11.60 Å³ per atom, 5.39 g/cm³", "Neighbours: Cu has 2 O at 1.84 Å (180° apart) and 2 Cu at 2.88 Å. Mn has 6 O (4 at 1.93 and 2 at 2.28 Å) [MnO₆ octahedron, uneven bonds, angles 84 to 96°]. O has 1 Cu at 1.84 Å and 3 Mn (2 at 1.93 and 1 at 2.28 Å). The shortest Mn–Mn distance is 2.88 Å and Cu–Mn 3.29 Å.", "Formation energy: −1.428 eV per atom, from fcc Cu (space group Fm-3m), antiferromagnetic γ-Mn (space group I4/mmm, not its usual form) and O₂ molecules.", "Magnetism: antiferromagnetic, with no net moment. Spins are opposed in all of the Mn–Mn pairs at 2.88 Å and in half at 3.15 Å. The spins form alternating (110) layers, 2.5 Å apart. The moments within atomic spheres, whose radii are about 0.4 of each atom's shortest bond and so grow with it, are Mn ±3.10, O ±0.04 μB.", "This is the lowest state found from 11 collinear starts. On the structure relaxed from parallel spins, rougher runs with fewer k-points give the states these energies in meV per Mn, by the share of Mn–Mn pairs that are opposed: this order (all at 2.90 Å, half at 3.17 Å, all at 5.63 Å and none at 5.91 Å), −86; all at 2.90 Å, half at 3.17 Å, all at 5.63 Å and all at 5.91 Å, −85; all at 2.90 Å, half at 3.17 Å, none at 5.63 Å and none at 5.91 Å, −82; all at 2.90 Å, half at 3.17 Å, none at 5.63 Å and all at 5.91 Å, −79; parallel, 0. With each relaxed and with the full k-points, this state lies 92 meV per Mn below parallel spins. The list leaves out further states, from −32 up. In the list, the state at 0 is a metal.", "This order strains the crystal by up to 0.5%, which is averaged out in the structure above.", "Band gap (optB88-vdW): 0.57 eV, indirect. The least direct gap is 0.80 eV. That is in the zone of the magnetic cell, which is twice as large as the crystal's primitive cell and folds its bands."]}, "run_times": {"this_calculation": ["VASP, optB88-vdW single point, 15 runs (spin-polarised): from 25 s (4 atoms, 108 k-points, light settings) to 3.5 min (8 atoms, 240 k-points) on 16 vCPUs, summing to 17 min.", "VASP, optB88-vdW single point, 3 runs (16 atoms, spin-polarised, light settings): from 2.8 min (96 k-points) to 3.0 min (75 k-points) on 32 vCPUs, summing to 8.6 min.", "The learned potential PET-OMat, finite-difference Hessian to precondition DFT's relaxation, 4 runs: from 6 s to 11 s (both of those: 8 atoms) on 4 vCPUs, summing to 34 s.", "VASP, optB88-vdW relaxation, 4 runs (spin-polarised): from 4.8 min (4 atoms, 400 k-points, 4 steps) to 13 min (4 atoms, 2,400 k-points, 3 steps) on 16 vCPUs (AMD EPYC), summing to 31 min.", "VASP, optB88-vdW single point with band energies (8 atoms, 240 k-points, bands at 812 k-points, spin-polarised): 8.5 min on 16 vCPUs (Intel Xeon).", "Together these used 20 vCPU-hours."]}}